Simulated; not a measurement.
{"formula": "LaY3O6", "space_group": "C2", "property": "electronic permittivity and Born charges", "method": {"name": "HSE06 perturbation theory, with the ions held, on the structure from r²SCAN", "program": "dft", "known_error": "In our tests of HSE06 on 19 crystals without moments, the electronic permittivity was typically 2% from the measured one, and at worst 35% too low."}, "notes": ["The indices and the reflectance, at normal incidence, hold well below the gap and above the vibrations, and the polarisability is by Clausius and Mossotti's relation. A single permittivity is a mean over directions, and the single index and the reflectance follow from the mean electronic permittivity. The principal indices are listed lowest first, and the birefringence is their spread.", "Tensors have x along a and y in the plane of a and b, and a Born tensor is that of the atom at its site's listed position, with a row for each direction of the field. An element's sites are numbered in the structure's order.", "The structure's stability wasn't tested in HSE06.", "The remaining notes are on the crystal's structure and ground state.", "The gap in r²SCAN is typically 20 to 30% too narrow, by our tests."], "structure": {"cell": {"a": 15.293, "b": 10.789, "c": 10.785, "beta": 134.85}, "sites": [["La", "2a", 0, 0, 0], ["La", "2a", 0, 0.4939, 0], ["La", "4c", 0.03, 0.7764, 0.2831], ["Y", "2b", 0, 0.0609, 0.5], ["Y", "2b", 0, 0.5543, 0.5], ["Y", "4c", 0.0344, 0.2758, 0.7812], ["Y", "4c", 0.2415, 0.2789, 0.7386], ["Y", "4c", 0.2485, 0.5261, 0.9667], ["Y", "4c", 0.2487, 0.0262, 0.5339], ["Y", "4c", 0.2497, 0.2742, 0.249], ["O", "4c", 0.1056, 0.4049, 0.7045], ["O", "4c", 0.114, 0.1517, 0.0087], ["O", "4c", 0.1152, 0.1755, 0.4747], ["O", "4c", 0.1156, 0.9096, 0.5266], ["O", "4c", 0.1232, 0.3699, 0.2684], ["O", "4c", 0.1227, 0.6482, 0.2189], ["O", "4c", 0.123, 0.6698, 0.7568], ["O", "4c", 0.1317, 0.8761, 0.993], ["O", "4c", 0.1519, 0.1361, 0.7811], ["O", "4c", 0.1534, 0.6302, 0.5256], ["O", "4c", 0.1565, 0.4112, 0.0219], ["O", "4c", 0.1591, 0.9171, 0.2917]], "relaxed_in": "r²SCAN", "starting_structure": "a guess, made by putting other elements into another crystal's structure, and relaxing or resizing it with learned potentials"}, "values": {"electronic_permittivity": 3.57, "refractive_index": 1.89, "principal_refractive_indices": [1.888, 1.89, 1.891], "birefringence": 0.004, "reflectance_below_the_gap": 0.095, "electronic_polarisability_Å3_per_formula_unit": 17.4, "electronic_permittivity_tensor": [[3.57, 0, 0.01], [0, 3.58, 0], [0.01, 0, 3.57]], "born_charges_e": [{"site": "La1", "mean": 3.92, "tensor": [[4.4, 0, 0.15], [0, 3.81, 0], [0.2, 0, 3.54]]}, {"site": "La2", "mean": 3.89, "tensor": [[3.54, 0, 0.26], [0, 3.75, 0], [0.25, 0, 4.38]]}, {"site": "La3", "mean": 3.9, "tensor": [[4.01, 0.34, -0.09], [0.29, 3.78, -0.29], [-0.11, -0.31, 3.92]]}, {"site": "Y1", "mean": 3.58, "tensor": [[4.04, 0, 0.24], [0, 3.43, 0], [0.22, 0, 3.25]]}, {"site": "Y2", "mean": 3.6, "tensor": [[3.27, 0, 0.15], [0, 3.5, 0], [0.11, 0, 4.03]]}, {"site": "Y3", "mean": 3.58, "tensor": [[3.59, -0.22, -0.23], [-0.2, 3.5, 0.19], [-0.2, 0.24, 3.65]]}, {"site": "Y4", "mean": 3.74, "tensor": [[4.2, 0.01, 0.02], [-0.08, 3.76, 0.62], [-0.03, 0.62, 3.27]]}, {"site": "Y5", "mean": 3.6, "tensor": [[3.5, 0.26, 0.02], [0.26, 3.86, 0.21], [0.01, 0.15, 3.45]]}, {"site": "Y6", "mean": 3.6, "tensor": [[3.46, 0.21, 0.01], [0.26, 3.82, 0.3], [0.01, 0.3, 3.51]]}, {"site": "Y7", "mean": 3.73, "tensor": [[3.26, -0.63, -0.02], [-0.62, 3.75, 0.09], [0.03, -0.01, 4.19]]}, {"site": "O1", "mean": -2.43, "tensor": [[-2.3, 0.02, 0.04], [-0.02, -2.68, 0.28], [0.06, 0.38, -2.32]]}, {"site": "O2", "mean": -2.5, "tensor": [[-2.42, -0.42, 0.05], [-0.38, -2.77, 0], [0.03, -0.02, -2.32]]}, {"site": "O3", "mean": -2.42, "tensor": [[-2.29, 0.06, -0.16], [0.11, -2.32, 0.19], [-0.24, 0.17, -2.65]]}, {"site": "O4", "mean": -2.46, "tensor": [[-2.33, 0.32, 0.02], [0.24, -2.7, -0.02], [0, 0.03, -2.35]]}, {"site": "O5", "mean": -2.44, "tensor": [[-2.62, -0.16, -0.23], [-0.17, -2.33, -0.07], [-0.16, 0.01, -2.36]]}, {"site": "O6", "mean": -2.54, "tensor": [[-2.38, -0.02, -0.02], [0.01, -2.81, -0.34], [0.01, -0.37, -2.42]]}, {"site": "O7", "mean": -2.5, "tensor": [[-2.81, 0.23, -0.25], [0.21, -2.4, 0.17], [-0.2, 0.15, -2.29]]}, {"site": "O8", "mean": -2.52, "tensor": [[-2.38, -0.1, -0.2], [-0.15, -2.4, -0.17], [-0.25, -0.21, -2.77]]}, {"site": "O9", "mean": -2.4, "tensor": [[-2.3, -0.1, 0.15], [-0.13, -2.27, 0.22], [0.17, 0.13, -2.64]]}, {"site": "O10", "mean": -2.45, "tensor": [[-2.64, 0.13, 0.19], [0.22, -2.33, -0.02], [0.13, 0, -2.36]]}, {"site": "O11", "mean": -2.47, "tensor": [[-2.8, -0.12, 0.19], [-0.17, -2.32, 0.16], [0.16, 0.13, -2.3]]}, {"site": "O12", "mean": -2.52, "tensor": [[-2.37, 0.03, 0.14], [0.05, -2.39, -0.17], [0.2, -0.12, -2.81]]}]}, "ground_state": {"method": "r²SCAN", "program": "dft", "energy_above_hull_meV_per_atom": 22, "magnetic_order": "none"}, "run_times": {"this_property": ["HSE06 single point (40 atoms, 4 k-points): 33 s on 16 vCPUs (AMD EPYC).", "HSE06 DFPT permittivity and Born charges with their ground state (40 atoms, 4 k-points): 14 min on 16 vCPUs (AMD EPYC).", "Together these used 3.9 vCPU-hours."]}}